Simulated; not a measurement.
{"formula": "ZrRh2Pt8", "space_group": "C2/m", "property": "Bader charges", "method": {"name": "r²SCAN, with Bader's analysis of the density", "program": "our DFT code", "known_error": "In our tests on over 100 crystals, our DFT code's and VASP's mean charges of an element differed by 0.01 e in the median, and by about 0.3 e at most, in perchlorates, where our DFT code's match a calculation with all the electrons."}, "notes": ["Sites are numbered by element in the order of the structure's list, and are given only where an element's atoms differ by 0.05 e or more.", "A Bader charge is not an oxidation state: in a salt it's usually smaller, and in an alloy it also counts how the atoms share the space.", "Our own script averages the atoms' charges, and gives any maximum of the density on a bond between two like atoms of a non-metal or metalloid to those atoms.", "Electrons between the atoms, as in an electride, count as an atom's unless the density has a maximum there.", "The values leave out spin–orbit coupling.", "The remaining notes are on the crystal's structure and ground state.", "The magnetic orders were compared without spin–orbit coupling, which is strong on Rh, and can change which is lowest.", "r²SCAN can give a metal moments that are too large, or that the real one lacks, and can choose the wrong order."], "structure": {"cell": {"a": 14.263, "b": 3.936, "c": 6.279, "beta": 105.42}, "sites": [["Zr", "2a", 0, 0, 0], ["Rh", "4i", 0.2764, 0, 0.3713], ["Pt", "4i", 0.094, 0, 0.4479], ["Pt", "4i", 0.1838, 0, 0.9151], ["Pt", "4i", 0.3637, 0, 0.8148], ["Pt", "4i", 0.4524, 0, 0.275]], "relaxed_in": "r²SCAN", "starting_structure": "a calculated one from the Alexandria database"}, "values": {"mean_charges_e": {"Zr": 1.95, "Rh": 0.22, "Pt": -0.3}, "charges_of_unlike_sites_e": {"Pt1": -0.25, "Pt2": -0.25, "Pt3": -0.36, "Pt4": -0.34}, "mean_basin_volumes_Å3": {"Zr": 11.0, "Rh": 13.9, "Pt": 16.4}}, "ground_state": {"method": "r²SCAN", "program": "our DFT code", "energy_above_hull_meV_per_atom": 42, "magnetic_order": "ferromagnetic"}, "run_times": {"this_property": ["Our DFT code, r²SCAN single point with Bader charges (11 atoms, 588 k-points, spin-polarised): 1.8 min on 16 vCPUs (Intel Xeon)."]}}